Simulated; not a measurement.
{"material": "P6₃/mcm Ta₅N₆(0001) on P6₃/mmc Zr(0001)", "family": "joints between two conductors", "design": {"substrate": "Zr", "film": "Ta5N6", "fit": 1}, "method": "One abrupt interface between two stoichiometric slabs in vacuum, at 0 K, with the film strained to the substrate. Indices are on the axes of each space group's standard setting. Each crystal was relaxed beforehand in r²SCAN+rVV10 in VASP. The learned potential PET-MAD ranked its faces and endings, and with D3 chose the arrangement, and but for magnetic metals and some other magnets set the film's thinning and inner displacements and each slab's far face, which DFT holds as they are. r²SCAN+rVV10 in our DFT code (PAW, 480 eV, dipole correction) relaxed up to 6 Å on each side of the interface, and the same atoms of each slab alone, for up to three pairs of endings. The values are those of the pair with the highest work of separation less the cost of its two cuts, which is the potential's less what the bare slabs gain in DFT.", "check_against_measurements": {"summary": "The works were compared with published values for 30 pairs. The 6 pairs of solid elements, whose values rest on estimated surface energies, were 0.27 J/m² off (root mean square), but the 24 of a metal on a carbide, nitride or boride, mostly measured as liquid drops and then raised by 28% (the median by which the solid metals' calculated surface energies exceed their liquids' measured surface tensions), were 1.3 J/m² too high on average, and their differences hardly beat predicting none (1.15 against 1.26 J/m²). The work functions of 41 faces, nearly all of elements, were 0.31 eV off, and 0.11 eV too low on average. Works between other compounds, and the distance, are unchecked. About a fifth of the library was added after this comparison: most of its magnets, ordered alloys and semimetals, every crystal of over 24 atoms, and those with Pr, Nd or a noble gas.", "properties": {"work of separation": {"bar": "missed, with an error in a change of 1.18 J/m², against a bar of 0.45 and 1.44 for predicting no change", "least_change_taken_as_resolved": "1.45 J/m²"}, "contact potential": {"bar": "missed, with an error in a change of 0.41 eV, against a bar of 0.30 and 0.82 for predicting no change", "least_change_taken_as_resolved": "0.45 eV"}}}, "warnings": ["Nothing tests how far the two crystals would react in time, or whether this interface could be grown. Other faces, endings or oxygen contents can give very different values."], "caution": "Some of these results are doubtful; see the notes after them.", "substrate": {"formula": "Zr", "space_group": "P6_3/mmc", "lattice_lengths_A": [3.236, 3.236, 5.14], "face": "(0001)", "cells_in_the_ending": 1, "outer_planes_before_relaxing": "Zr, Zr at 2.6 Å", "bare_work_function_eV": 4.39}, "film": {"formula": "Ta5N6", "space_group": "P6_3/mcm", "lattice_lengths_A": [5.175, 5.175, 10.404], "face": "(0001)", "cells_in_the_ending": 1, "outer_planes_before_relaxing": "Ta, N₃ at 1.3 Å, Ta₃ at 2.6 Å (the cut goes through a plane of Ta₂, and leaves it partly filled, with Ta)", "on_the_relaxed_bare_face": "each element's outermost atom lies at a depth of 0.0 Å for Ta and 1.0 Å for N", "note": "The lattice lengths are the unstrained crystal's, and the bare levels the strained film's.", "bare_work_function_eV": 3.99}, "fit": "3 cells of Ta₅N₆(0001) on 7 of Zr(0001), with [01-10] along [5-4-10], in 63.5 Å² and 134 atoms; the film is strained by −4.5% and −4.5% in the plane and +3.4% along its normal", "values": {"work_of_separation_J_per_m2": 2.7, "shortest_distance_across_A": 2.25, "contact_potential_eV": -0.4}, "standard_errors": {}, "definitions": {"work_of_separation_J_per_m2": "The energy to part the interface into two relaxed slabs, with the film still strained.", "shortest_distance_across_A": "The shortest distance between an atom of the substrate and one of the film.", "contact_potential_eV": "The film's work function less the substrate's, on the bare faces that join."}, "search": ["the learned potential PET-MAD, with D3's dispersion, relaxed 32 placings, and has a work of separation of 3.02 J/m² for this one", "Zr ends, before relaxing and in one cell of its face, in Zr, Zr at 2.6 Å", "Ta₅N₆ ends, before relaxing and in one cell of its face, in Ta, N₃ at 1.3 Å, Ta₃ at 2.6 Å (the cut goes through a plane of Ta₂, and leaves it partly filled, with Ta)"], "other_endings": [], "bonding": "shortest distance across 2.25 Å (N–Zr, the film's atom first); contacts within 1.17 times their covalent radii and 0.7 Å of both atoms' shortest: N–Zr 4.7 per nm² at 2.25 Å, Ta–Zr 14.2 per nm² at 2.90–3.55 Å", "structure": {"cell_A": [[-1.618, 8.408, 0.0], [-6.473, -5.605, 0.0], [0.0, 0.0, 43.2]], "symbols": "Zr Zr Zr Zr Zr Zr Zr Zr Zr Zr Zr Zr Zr Zr Zr Zr Zr Zr Zr Zr Zr Zr Zr Zr Zr Zr Zr Zr Zr Zr Zr Zr Zr Zr Zr Ta N N N Ta Ta Ta N N N Ta Ta N N N Ta Ta Ta N N N Ta Ta N N N Ta Ta Ta N N N Ta Ta N N N Ta Ta Ta N N N Ta Ta N N N Ta Ta Ta N N N Ta Ta N N N Ta Ta Ta N N N Ta Ta N N N Ta Ta Ta N N N Ta Ta N N N Ta Ta Ta N N N Ta Ta N N N Ta Ta Ta N N N Ta", "substrate_atoms": 35, "positions_from_the_learned_potential_A": [[-3.25, -1.87, 7.54], [-4.85, -0.94, 9.96], [-3.24, -1.87, 12.57], [-4.75, -0.9, 15.18], [-3.27, -1.95, 17.83], [-4.87, 0.93, 7.54], [-6.47, 1.87, 9.96], [-4.85, 0.93, 12.57], [-6.49, 1.74, 15.18], [-4.88, 0.92, 19.56], [-1.63, 0.93, 7.54], [-3.24, 1.87, 9.96], [-1.62, 0.93, 12.57], [-3.32, 1.92, 15.18], [-1.79, 0.89, 17.42], [-3.25, 3.74, 7.54], [-4.85, 4.67, 9.96], [-3.24, 3.74, 12.57], [-4.83, 4.7, 15.15], [-3.19, 3.75, 17.82], [-6.48, 3.74, 7.54], [-6.47, -3.74, 9.96], [-6.47, 3.74, 12.57], [-6.47, -3.76, 15.09], [-6.38, 3.59, 17.42], [-6.48, -1.87, 7.54], [-1.62, 4.67, 9.96], [-6.47, -1.87, 12.57], [-1.67, 4.66, 15.14], [-6.44, -1.73, 17.42], [-1.63, 6.54, 7.54], [-1.62, -0.94, 9.96], [-1.62, 6.54, 12.57], [-1.6, -0.99, 15.14], [-1.71, 6.56, 17.81], [-2.18, -0.02, 35.66], [-1.09, 3.13, 34.7], [-0.6, 0.3, 34.7], [-3.24, 1.2, 34.7], [-5.92, -2.21, 33.31], [-3.83, -0.34, 33.31], [-1.64, 1.58, 33.31], [-3.26, 1.23, 31.96], [-1.1, 3.11, 31.96], [-0.57, 0.3, 31.96], [-6.5, -3.75, 30.64], [-2.18, -0.02, 30.64], [-7.03, 3.43, 29.29], [-5.97, -2.19, 29.3], [-1.64, 1.54, 29.29], [-1.13, 3.09, 27.93], [-3.25, 1.26, 27.93], [-0.54, 0.28, 27.93], [-5.97, -2.19, 26.57], [-1.64, 1.54, 26.57], [-7.03, 3.42, 26.57], [-2.19, -0.02, 25.23], [-6.5, -3.75, 25.24], [-1.1, 3.1, 23.93], [-0.56, 0.3, 23.93], [-3.27, 1.22, 23.9], [-5.94, -2.19, 22.56], [-3.83, -0.35, 22.53], [-1.65, 1.56, 22.56], [-3.25, 1.17, 21.11], [-1.12, 3.08, 21.26], [-0.53, 0.3, 21.26], [-2.04, -0.1, 20.16], [-5.42, 3.72, 35.66], [-2.7, -1.54, 34.7], [-3.83, 4.04, 34.7], [-4.86, -3.47, 34.7], [-2.69, 7.13, 33.31], [-7.07, 3.39, 33.31], [-4.88, 5.32, 33.31], [-4.88, -3.44, 31.96], [-2.72, -1.56, 31.96], [-3.81, 4.03, 31.96], [-3.26, 5.59, 30.64], [-5.42, 3.72, 30.64], [-2.18, 4.36, 29.29], [-2.73, 7.15, 29.3], [-4.87, 5.27, 29.29], [-2.75, -1.58, 27.93], [-4.87, -3.41, 27.93], [-3.78, 4.01, 27.93], [-2.73, 7.15, 26.57], [-4.87, 5.28, 26.57], [-2.18, 4.36, 26.57], [-5.41, 3.72, 25.23], [-3.26, 5.59, 25.24], [-2.73, -1.56, 23.93], [-3.81, 4.03, 23.93], [-4.88, -3.44, 23.93], [-2.68, 7.13, 22.6], [-7.04, 3.4, 22.56], [-4.88, 5.33, 22.59], [-4.89, -3.4, 21.26], [-2.7, -1.57, 21.2], [-3.8, 4.06, 21.2], [-5.4, 3.89, 20.16], [-7.04, -0.95, 35.66], [-5.94, 2.19, 34.7], [-5.45, -0.63, 34.7], [-1.62, 5.87, 34.7], [-4.31, 2.46, 33.31], [-2.21, 4.33, 33.31], [-6.5, 0.64, 33.31], [-1.64, 5.9, 31.96], [-5.96, 2.17, 31.96], [-5.42, -0.64, 31.96], [-4.88, 0.92, 30.64], [-7.03, -0.95, 30.64], [-3.8, -0.31, 29.29], [-4.35, 2.48, 29.3], [-6.49, 0.6, 29.29], [-5.99, 2.16, 27.93], [-1.64, 5.94, 27.93], [-5.4, -0.66, 27.93], [-4.35, 2.48, 26.57], [-6.49, 0.6, 26.57], [-3.8, -0.31, 26.57], [-7.04, -0.94, 25.23], [-4.88, 0.92, 25.22], [-5.94, 2.17, 23.91], [-5.43, -0.62, 23.91], [-1.63, 5.91, 23.93], [-4.3, 2.46, 22.53], [-2.22, 4.32, 22.6], [-6.5, 0.65, 22.53], [-1.66, 5.89, 21.2], [-5.91, 2.21, 21.11], [-5.48, -0.61, 21.11], [-7.19, -1.02, 20.16]], "relaxed_positions_A": [[-3.25, -1.87, 7.54], [-4.85, -0.94, 9.96], [-3.24, -1.87, 12.57], [-4.75, -0.88, 15.17], [-3.27, -1.93, 17.75], [-4.87, 0.93, 7.54], [-6.47, 1.87, 9.96], [-4.85, 0.93, 12.57], [-6.49, 1.77, 15.15], [-4.87, 0.92, 19.6], [-1.63, 0.93, 7.54], [-3.24, 1.87, 9.96], [-1.62, 0.93, 12.57], [-3.33, 1.95, 15.18], [-1.75, 0.9, 17.44], [-3.25, 3.74, 7.54], [-4.85, 4.67, 9.96], [-3.24, 3.74, 12.57], [-4.82, 4.69, 15.15], [-3.16, 3.75, 17.75], [-6.48, 3.74, 7.54], [-6.47, -3.74, 9.96], [-6.47, 3.74, 12.57], [-6.48, -3.72, 15.09], [-6.36, 3.63, 17.43], [-6.48, -1.87, 7.54], [-1.62, 4.67, 9.96], [-6.47, -1.87, 12.57], [-1.65, 4.69, 15.13], [-6.45, -1.7, 17.44], [-1.63, 6.54, 7.54], [-1.62, -0.94, 9.96], [-1.62, 6.54, 12.57], [-1.64, -0.95, 15.14], [-1.69, 6.59, 17.74], [-2.18, -0.03, 35.63], [-1.09, 3.12, 34.66], [-0.6, 0.29, 34.66], [-3.24, 1.19, 34.67], [-5.92, -2.22, 33.28], [-3.83, -0.35, 33.27], [-1.64, 1.57, 33.27], [-3.26, 1.22, 31.92], [-1.1, 3.1, 31.92], [-0.57, 0.29, 31.92], [-6.5, -3.76, 30.6], [-2.18, -0.02, 30.6], [-7.03, 3.42, 29.26], [-5.97, -2.2, 29.26], [-1.64, 1.53, 29.26], [-1.13, 3.08, 27.9], [-3.25, 1.26, 27.9], [-0.54, 0.27, 27.9], [-5.97, -2.2, 26.53], [-1.64, 1.53, 26.54], [-7.03, 3.41, 26.54], [-2.2, -0.02, 25.23], [-6.49, -3.76, 25.24], [-1.11, 3.1, 23.98], [-0.56, 0.29, 23.98], [-3.26, 1.22, 23.94], [-5.94, -2.19, 22.58], [-3.83, -0.34, 22.54], [-1.65, 1.56, 22.58], [-3.24, 1.17, 21.13], [-1.12, 3.06, 21.29], [-0.52, 0.3, 21.28], [-2.01, -0.13, 20.16], [-5.42, 3.71, 35.63], [-2.7, -1.55, 34.66], [-3.83, 4.03, 34.66], [-4.86, -3.48, 34.67], [-2.69, 7.12, 33.28], [-7.07, 3.38, 33.27], [-4.88, 5.31, 33.27], [-4.87, -3.45, 31.92], [-2.72, -1.57, 31.92], [-3.81, 4.02, 31.92], [-3.26, 5.58, 30.6], [-5.42, 3.71, 30.6], [-2.18, 4.35, 29.26], [-2.73, 7.14, 29.26], [-4.87, 5.27, 29.26], [-2.75, -1.59, 27.9], [-4.87, -3.42, 27.9], [-3.78, 4.01, 27.9], [-2.73, 7.14, 26.53], [-4.87, 5.27, 26.54], [-2.18, 4.35, 26.54], [-5.42, 3.72, 25.23], [-3.25, 5.58, 25.23], [-2.73, -1.55, 23.97], [-3.81, 4.02, 23.97], [-4.87, -3.43, 23.97], [-2.68, 7.13, 22.61], [-7.04, 3.4, 22.59], [-4.88, 5.33, 22.61], [-4.9, -3.4, 21.28], [-2.69, -1.59, 21.22], [-3.8, 4.07, 21.21], [-5.4, 3.93, 20.16], [-7.04, -0.96, 35.63], [-5.94, 2.18, 34.66], [-5.45, -0.64, 34.66], [-1.62, 5.86, 34.67], [-4.31, 2.45, 33.28], [-2.21, 4.32, 33.27], [-6.5, 0.64, 33.27], [-1.64, 5.89, 31.92], [-5.96, 2.16, 31.92], [-5.42, -0.65, 31.92], [-4.88, 0.91, 30.6], [-7.03, -0.96, 30.6], [-3.8, -0.32, 29.26], [-4.35, 2.47, 29.26], [-6.49, 0.59, 29.26], [-5.99, 2.15, 27.9], [-1.64, 5.93, 27.9], [-5.4, -0.67, 27.9], [-4.35, 2.47, 26.53], [-6.49, 0.6, 26.54], [-3.8, -0.32, 26.54], [-7.05, -0.95, 25.23], [-4.87, 0.91, 25.22], [-5.93, 2.17, 23.95], [-5.43, -0.62, 23.94], [-1.62, 5.91, 23.96], [-4.3, 2.46, 22.54], [-2.22, 4.32, 22.61], [-6.5, 0.65, 22.54], [-1.67, 5.89, 21.21], [-5.9, 2.21, 21.13], [-5.49, -0.61, 21.13], [-7.22, -1.04, 20.16]], "largest_force_eV_per_A": 0.047}, "notes_on_the_results": {"warnings": ["The joined cell has rearranged, moving an atom of Zr in Zr by 1.9 Å, and another search could end elsewhere."]}, "run_times": ["structure search with the learned potential PET-MAD and D3 (134 atoms): 212 s on 16 vCPUs (AMD EPYC).", "r²SCAN+rVV10 relaxation of a slab in our DFT code, 2 runs (35 to 134 atoms): 18 to 268 s each on 16 vCPUs (AMD EPYC, Intel Xeon).", "r²SCAN+rVV10 single point of a slab in our DFT code, 2 runs (35 to 134 atoms): 13 to 240 s each on 16 vCPUs (AMD EPYC, Intel Xeon).", "r²SCAN+rVV10 relaxation of a slab in our DFT code (99 atoms): 220 s on 16 vCPUs (Intel Xeon).", "r²SCAN+rVV10 single point of a slab in our DFT code (99 atoms): 375 s on 16 vCPUs (Intel Xeon)."]}